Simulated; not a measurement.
{"material": "amorphous SiO₂/largely crystalline HfO₂ with an oxide layer of 75% Al and 25% La", "family": "dipole layers between amorphous silica and largely crystalline hafnia", "design": {"dopant": "Al", "codopant": "La", "share": 25}, "added_cations_1e14_per_cm2": {"Al": 5.44, "La": 1.81}, "method": "Learned potentials made this structure. NEP89 quenched the two films, and PET-MAD relaxed them, and then, with every mass set to 25 u, melted the middle of the stack at 5000 K, held it at 3200 K for 4.5 ps, cooled it to 1400 K in 9 ps and then to 100 K, and relaxed it. r²SCAN at 500 eV (PAW, Γ point, dipole correction) then relaxed it for up to 12 steps, towards 0.12 eV/Å. Atoms tagged 0 stayed where the potentials put them, and those tagged 2 moved as one body. The undoped stacks' and crystalline oxides' values were calculated beforehand in the DFT code, with the same PAW files. A threshold shift is the vacuum step of a blank, which is the same stack with a layer of HfO₂, less this stack's.", "check_against_measurements": "This method missed its check: for six elements, differences between mean shifts were 0.32 V off, where 0.25 was allowed and predicting no change gives 0.44. That supports a large change's direction, and not its size. The other quantities are unchecked. Measured with Al alone, in other stacks: +40 mV for each 10¹⁴/cm² (Suarez-Segovia et al., IEEE Electron Device Letters), and +0.12 V for 0.56 nm of its oxide (Zheng et al., IEEE Transactions on Electron Devices, 2022).", "limits": "There is no silicon channel, gate metal or fixed charge, and the layer was put at the interface by hand. The potentials have no explicit long-range electrostatics. PET-MAD's energies favour large dipoles more than r²SCAN's do, so it probably exaggerates differences between layers. The slab's free faces can set its gap. The melt's height is fixed by an assumed volume for each oxide, which the added thickness mostly repeats.", "note": "This is one small glass. Its step scatters from glass to glass by 0.6 to 1.2 V, depending on the layer, so only the mean of many is a prediction. A state's shares are as the DFT code divides it among the atoms, and another division would give other shares.", "zero_of_the_shifts": "The blank only adds HfO₂ to HfO₂, which should shift nothing, yet its vacuum step lies 0.26 ± 0.05 V from that of the stack with no layer, for an unknown cause. So the zero of these shifts is unsure by about that much, and those from the blank were mostly more negative than the measured ones. This layer's mean shift is negative from the blank and positive from the stack with no layer, so the calculation doesn't show which way it moves a threshold.", "threshold_shift_of_all_cells_V": {"mean": -0.22, "standard_error": 0.081, "cells": 126, "mean_from_the_stack_with_no_layer": 0.052}, "r2SCAN": {"vacuum_step_hafnia_less_silica_eV": 0.173, "slab_gap_eV": 3.485, "highest_filled_state_shares": {"O": 0.95, "Si": 0.0, "Hf": 0.05, "Al": 0.0, "La": 0.0}, "lowest_empty_state_shares": {"O": 0.06, "Si": 0.0, "Hf": 0.0, "Al": 0.0, "La": 0.94}, "threshold_shift_V": -1.228, "largest_force_left_eV_per_angstrom": 0.108, "dopants": {"Al": {"effective_coordination_number": 3.91, "oxygen_bond_angstrom": 1.771, "share_of_its_oxygens_on_Si": 0.17, "share_of_its_oxygens_on_Hf": 0.67}, "La": {"effective_coordination_number": 4.12, "oxygen_bond_angstrom": 2.313, "share_of_its_oxygens_on_Si": 0.62, "share_of_its_oxygens_on_Hf": 0.5}}, "Si_O_Si_bridges": 45, "oxygens_on_one_Si": 6, "O_O_bonds": 0}, "structure_from_the_learned_potentials": {"cell_angstrom": [10.5, 10.5, 29.0], "elements": "O Si O O O Si Si Si Si O O Si O O Si O O Si O O O Si O O O O O Si Si Si O O O O O Si O Si O Si O O O Si Si O O O Si Si O O Si O Si O O O O O O Si O O Si O O O O O O Si Hf O O Hf O Hf O Hf O O Hf O Hf O O O O O Hf Hf Hf O O Hf O O O Hf O Hf O Hf O O O O Hf Hf Hf Hf O Hf O O O Hf O O O O O Hf O Hf O O O O Hf O O O O Hf O O O O O Hf O O O O O O Al O Al Al O O Al La O La O Al O O Al O", "tags": "00010110100001111010110111100011010001011100000110011110100001100101011122221121112222111111222122112222111122111222211221212211111221112122221111111111111111111111", "positions_angstrom": [[9.705, 2.914, 5.452], [5.353, 4.503, 6.862], [2.316, 9.972, 5.976], [6.088, 3.756, 10.815], [0.91, 6.389, 7.792], [8.8, 5.879, 12.277], [4.528, 8.755, 13.328], [0.956, 6.766, 6.193], [1.004, 7.049, 13.273], [6.154, 0.969, 8.058], [7.594, 1.298, 5.89], [10.492, 2.656, 8.602], [0.578, 3.699, 7.506], [7.548, 8.598, 10.297], [4.773, 2.823, 11.215], [1.84, 7.463, 10.095], [2.091, 10.019, 10.437], [9.18, 1.547, 6.228], [5.39, 9.997, 10.145], [6.654, 5.392, 6.483], [1.082, 3.549, 11.926], [2.2, 8.575, 11.198], [1.204, 1.643, 8.98], [9.464, 9.871, 13.034], [7.574, 3.779, 17.771], [4.195, 10.208, 13.989], [9.029, 4.267, 12.202], [7.882, 5.614, 7.488], [3.874, 9.891, 6.513], [2.011, 6.292, 8.978], [9.995, 6.478, 13.172], [6.335, 6.272, 10.088], [5.508, 2.968, 6.345], [2.021, 5.895, 12.578], [10.183, 0.298, 5.878], [0.75, 9.684, 6.442], [4.953, 0.424, 5.81], [7.718, 7.103, 9.791], [9.308, 1.839, 7.827], [2.175, 4.66, 11.516], [10.045, 10.426, 10.342], [3.663, 3.989, 11.63], [0.666, 5.363, 5.37], [6.073, 1.426, 6.492], [3.725, 6.947, 6.675], [9.153, 5.271, 6.644], [5.13, 4.514, 8.483], [2.004, 4.968, 9.907], [10.045, 3.229, 11.533], [10.303, 4.247, 6.185], [4.221, 5.457, 6.218], [9.894, 3.314, 9.93], [0.916, 0.07, 9.44], [4.65, 7.612, 14.498], [6.301, 4.738, 9.562], [3.804, 10.355, 8.077], [9.649, 1.794, 12.112], [2.442, 7.147, 5.739], [4.506, 8.368, 6.438], [0.769, 9.697, 8.075], [0.193, 8.203, 5.976], [6.595, 9.581, 11.106], [5.99, 9.082, 12.542], [7.91, 7.113, 8.139], [4.909, 0.551, 9.027], [1.086, 8.377, 12.34], [7.689, 4.542, 8.71], [4.418, 1.844, 9.963], [3.37, 6.848, 8.272], [3.602, 8.402, 12.027], [8.878, 6.454, 10.729], [9.278, 0.267, 11.737], [0.872, 6.526, 23.192], [0.864, 2.523, 21.624], [0.872, 5.049, 21.808], [4.37, 1.272, 23.204], [9.417, 1.02, 19.755], [5.913, 4.944, 18.088], [2.622, 5.375, 23.624], [0.721, 2.173, 19.574], [5.231, 2.281, 12.65], [2.631, 3.706, 20.0], [6.119, 3.935, 22.098], [6.122, 0.123, 23.63], [0.868, 1.268, 23.204], [7.868, 10.302, 21.81], [9.933, 8.79, 19.739], [4.318, 3.639, 18.009], [6.094, 1.262, 19.337], [5.774, 9.212, 19.836], [4.545, 7.654, 19.509], [2.575, 4.876, 18.228], [7.87, 6.524, 23.194], [4.367, 7.772, 21.616], [0.87, 10.304, 21.802], [7.872, 2.491, 19.483], [2.619, 2.565, 23.578], [7.865, 2.525, 21.618], [8.616, 1.082, 14.967], [9.447, 10.08, 18.29], [6.122, 7.814, 23.572], [7.869, 1.273, 23.202], [4.371, 10.3, 21.815], [2.62, 3.933, 22.102], [6.504, 6.552, 16.444], [6.83, 3.252, 14.921], [1.435, 3.065, 17.907], [8.081, 1.197, 17.676], [6.12, 9.186, 22.1], [9.619, 9.189, 22.088], [3.682, 0.756, 15.716], [2.438, 10.13, 18.391], [6.106, 3.71, 19.928], [4.371, 6.519, 23.199], [2.614, 7.817, 23.569], [9.612, 2.569, 23.58], [7.866, 7.774, 21.609], [0.98, 7.392, 19.531], [10.136, 9.55, 16.13], [9.621, 5.38, 23.622], [4.369, 5.048, 21.809], [1.602, 5.015, 16.306], [9.62, 7.82, 23.559], [4.268, 2.278, 19.524], [4.367, 2.521, 21.619], [2.619, 9.186, 22.094], [2.646, 8.876, 19.943], [2.824, 6.407, 19.537], [9.623, 3.534, 19.933], [7.728, 9.01, 17.685], [6.094, 10.234, 18.006], [9.621, 0.125, 23.62], [6.12, 5.373, 23.622], [9.991, 3.676, 16.134], [4.011, 0.784, 17.816], [8.256, 2.631, 16.186], [2.615, 0.123, 23.623], [4.709, 8.615, 17.534], [7.87, 5.052, 21.807], [0.872, 7.774, 21.606], [6.117, 2.566, 23.573], [9.618, 3.937, 22.103], [5.947, 6.333, 19.399], [9.321, 6.682, 16.485], [2.473, 2.271, 15.375], [7.35, 6.032, 12.944], [5.734, 0.627, 16.047], [2.559, 1.118, 19.837], [1.125, 8.638, 16.064], [2.449, 9.841, 16.195], [7.913, 7.7, 16.351], [9.102, 9.871, 14.764], [1.358, 7.507, 14.763], [7.725, 8.839, 15.0], [4.891, 7.311, 16.291], [5.812, 4.726, 13.659], [1.349, 8.307, 17.784], [6.549, 0.77, 13.91], [7.611, 0.317, 11.481], [1.29, 3.267, 16.171], [4.144, 5.984, 17.204], [0.73, 0.565, 18.11], [10.409, 5.43, 16.858], [0.524, 5.708, 18.529]]}, "structure_after_r2SCAN": {"cell_angstrom": [10.5, 10.5, 29.0], "elements": "O Si O O O Si Si Si Si O O Si O O Si O O Si O O O Si O O O O O Si Si Si O O O O O Si O Si O Si O O O Si Si O O O Si Si O O Si O Si O O O O O O Si O O Si O O O O O O Si Hf O O Hf O Hf O Hf O O Hf O Hf O O O O O Hf Hf Hf O O Hf O O O Hf O Hf O Hf O O O O Hf Hf Hf Hf O Hf O O O Hf O O O O O Hf O Hf O O O O Hf O O O O Hf O O O O O Hf O O O O O O Al O Al Al O O Al La O La O Al O O Al O", "tags": "00010110100001111010110111100011010001011100000110011110100001100101011122221121112222111111222122112222111122111222211221212211111221112122221111111111111111111111", "positions_angstrom": [[9.705, 2.914, 5.452], [5.353, 4.503, 6.862], [2.316, 9.972, 5.976], [6.119, 3.684, 10.774], [0.91, 6.389, 7.792], [8.838, 5.848, 12.212], [4.568, 8.652, 13.111], [0.956, 6.766, 6.193], [1.07, 6.999, 13.175], [6.154, 0.969, 8.058], [7.594, 1.298, 5.89], [10.492, 2.656, 8.602], [0.578, 3.699, 7.506], [7.629, 8.578, 10.245], [4.769, 2.813, 11.183], [1.758, 7.467, 10.054], [2.113, 10.022, 10.402], [9.18, 1.547, 6.228], [5.423, 9.961, 10.079], [6.654, 5.392, 6.483], [1.119, 3.511, 11.878], [2.236, 8.562, 11.124], [1.204, 1.643, 8.98], [9.47, 9.744, 12.839], [7.569, 3.647, 17.514], [4.157, 10.065, 13.779], [9.066, 4.237, 12.202], [7.882, 5.614, 7.488], [3.874, 9.891, 6.513], [2.011, 6.292, 8.978], [10.055, 6.476, 13.042], [6.346, 6.253, 10.091], [5.508, 2.968, 6.345], [2.072, 5.874, 12.469], [10.183, 0.298, 5.878], [0.75, 9.684, 6.442], [4.953, 0.424, 5.81], [7.741, 7.068, 9.781], [9.308, 1.839, 7.827], [2.204, 4.621, 11.448], [10.04, 10.432, 10.249], [3.7, 4.015, 11.529], [0.666, 5.363, 5.37], [6.073, 1.426, 6.492], [3.725, 6.947, 6.675], [9.153, 5.271, 6.644], [5.13, 4.514, 8.483], [2.0, 4.945, 9.852], [10.071, 3.199, 11.521], [10.303, 4.247, 6.185], [4.221, 5.457, 6.218], [9.892, 3.319, 9.919], [0.934, 0.075, 9.422], [4.649, 7.455, 14.222], [6.305, 4.716, 9.567], [3.804, 10.355, 8.077], [9.7, 1.75, 12.072], [2.442, 7.147, 5.739], [4.506, 8.368, 6.438], [0.769, 9.697, 8.075], [0.193, 8.203, 5.976], [6.653, 9.561, 11.007], [6.045, 9.014, 12.407], [7.91, 7.113, 8.139], [4.909, 0.551, 9.027], [1.219, 8.392, 12.35], [7.689, 4.542, 8.71], [4.398, 1.829, 9.928], [3.37, 6.848, 8.272], [3.699, 8.291, 11.778], [8.919, 6.38, 10.651], [9.282, 0.251, 11.642], [0.819, 6.364, 22.874], [0.81, 2.362, 21.306], [0.818, 4.888, 21.49], [4.317, 1.11, 22.886], [9.362, 0.861, 19.485], [5.873, 4.736, 17.815], [2.568, 5.214, 23.306], [0.663, 2.041, 19.26], [5.117, 2.202, 12.596], [2.579, 3.557, 19.66], [6.066, 3.774, 21.78], [6.068, -0.038, 23.313], [0.815, 1.107, 22.886], [7.814, 10.141, 21.492], [9.872, 8.621, 19.454], [4.276, 3.453, 17.681], [6.042, 1.12, 19.045], [5.719, 9.069, 19.528], [4.487, 7.52, 19.226], [2.54, 4.718, 17.872], [7.817, 6.363, 22.877], [4.313, 7.611, 21.299], [0.817, 10.142, 21.485], [7.831, 2.32, 19.197], [2.565, 2.404, 23.261], [7.812, 2.364, 21.301], [8.577, 0.974, 14.711], [9.394, 9.92, 18.025], [6.069, 7.654, 23.254], [7.816, 1.112, 22.885], [4.318, 10.139, 21.498], [2.567, 3.772, 21.785], [6.46, 6.378, 16.028], [6.813, 3.185, 14.761], [1.385, 2.908, 17.566], [8.04, 1.044, 17.4], [6.066, 9.025, 21.782], [9.566, 9.028, 21.771], [3.619, 0.646, 15.464], [2.366, 10.006, 18.134], [6.038, 3.567, 19.606], [4.317, 6.358, 22.881], [2.56, 7.656, 23.252], [9.559, 2.408, 23.262], [7.812, 7.613, 21.292], [0.926, 7.222, 19.234], [10.066, 9.421, 15.882], [9.568, 5.219, 23.304], [4.316, 4.887, 21.491], [1.575, 4.863, 15.956], [9.567, 7.659, 23.242], [4.2, 2.113, 19.221], [4.313, 2.36, 21.301], [2.565, 9.025, 21.777], [2.597, 8.712, 19.645], [2.789, 6.261, 19.143], [9.578, 3.385, 19.604], [7.673, 8.842, 17.392], [6.052, 10.092, 17.725], [9.568, -0.036, 23.302], [6.067, 5.212, 23.305], [9.956, 3.566, 15.789], [3.951, 0.638, 17.557], [8.25, 2.519, 15.946], [2.562, -0.038, 23.305], [4.648, 8.455, 17.232], [7.816, 4.891, 21.489], [0.819, 7.613, 21.288], [6.064, 2.405, 23.256], [9.565, 3.776, 21.785], [5.88, 6.202, 19.028], [9.264, 6.538, 16.134], [2.411, 2.124, 15.054], [7.398, 6.073, 12.856], [5.674, 0.522, 15.82], [2.49, 0.97, 19.562], [1.074, 8.561, 15.843], [2.369, 9.76, 15.94], [7.865, 7.566, 16.041], [9.028, 9.757, 14.538], [1.422, 7.346, 14.682], [7.653, 8.733, 14.734], [4.838, 7.166, 16.023], [5.836, 4.919, 13.797], [1.261, 8.212, 17.537], [6.484, 0.743, 13.734], [7.622, 0.336, 11.36], [1.235, 3.126, 15.834], [4.131, 5.749, 16.79], [0.655, 0.429, 17.832], [10.387, 5.315, 16.499], [0.483, 5.574, 18.171]]}, "run_times": ["melt and quench of 2 cells with the learned potential PET-MAD, 64 runs (164 atoms): 3,128 to 5,920 s each on 4 vCPUs (AMD EPYC).", "r²SCAN relaxation, 128 runs (164 atoms): 128 to 1,549 s each on 16 vCPUs (AMD EPYC, Intel Xeon).", "HSE06 single point, 4 runs (164 atoms): 584 to 747 s each on 16 vCPUs (Intel Xeon)."]}